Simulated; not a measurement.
{"formula": "Zr3Co2Si7", "space_group": "P2/m", "property": "orbital make-up of the electronic states", "method": {"name": "r²SCAN, with Löwdin's projections of the states", "program": "our DFT code", "known_error": "In our tests on 61 crystals, our DFT code and VASP agreed within 0.05 eV on a centre and 1 point on a share nine times in ten, but another choice of orbitals often changes a share by 10 to 60% of itself, and typically moves a centre by 0.1 eV, or by 0.3 for an early metal's d and 0.7 for a metal's p."}, "notes": ["Our DFT code projects the states on free atoms' orbitals, made orthogonal by Löwdin's method, and our own script averages over energy, so counts and shares are approximate.", "A shell's centre is the mean energy of the middle 80% of its filled states, over all its element's atoms, and its marks are the means around their 10% and 90% points. Its count includes its share of the bonds, so a formally empty shell has one too.", "Energies are from the Fermi level, and states are counted down to −12 eV, or −17 for Zr 4d and Si 3p. A shell may have gaps between its marks, so its centre is a mean and needn't be a level. Weight in a distant band can pull a mark far out, and the centre too.", "Densities of states are of both spins, and are converged to about 5%, except beside narrow peaks and in dips. Those at the Fermi level are averaged over about 0.1 eV, so beside a steep edge they take in its tail.", "The rest of the states lies in shells that aren't named, such as most elements' outer s, or in no orbital, as between the atoms. Most metals' empty p shells aren't projected on, so their neighbours' counts and shares take in part of that weight.", "The remaining notes are on the crystal's structure and ground state.", "r²SCAN puts the magnetic metals Cr, Fe and Co too low in energy beside many of their compounds, so one that has been made can seem unstable, most of all where that element is among its competing phases."], "structure": {"cell": {"a": 3.949, "b": 3.846, "c": 11.842, "beta": 98.79}, "sites": [["Zr", "1a", 0, 0, 0], ["Zr", "2n", 0.3074, 0.5, 0.6287], ["Co", "2m", 0.1316, 0, 0.2598], ["Si", "1e", 0.5, 0.5, 0], ["Si", "2m", 0.2261, 0, 0.446], ["Si", "2m", 0.4009, 0, 0.8221], ["Si", "2n", 0.1473, 0.5, 0.1772]], "relaxed_in": "r²SCAN", "starting_structure": "a calculated one from the Alexandria database"}, "values": {"filled_shells": {"Zr 4d": {"electrons_per_atom": 3.3, "centre_eV": -3.17, "lower_mark_eV": -8.0, "upper_mark_eV": -0.7}, "Co 3d": {"electrons_per_atom": 8.1, "centre_eV": -2.78, "lower_mark_eV": -4.8, "upper_mark_eV": -1.1}, "Si 3p": {"electrons_per_atom": 2.8, "centre_eV": -4.63, "lower_mark_eV": -9.2, "upper_mark_eV": -1.6}}, "states_at_the_fermi_level_per_eV_per_atom": 0.34, "mean_states_per_eV_per_atom_in_ranges_from_the_fermi_level": {"−1.5 to 0 eV": 0.42, "−0.3 to 0 eV": 0.32, "0 to 0.3 eV": 0.29, "0 to 1.5 eV": 0.43}, "shares_at_the_fermi_level_percent": {"Zr 4d": 42, "Si 3p": 24, "Co 3d": 19, "the rest": 15}, "states_at_the_fermi_level_per_eV_per_atom_of_its_element": {"Zr 4d": 0.58, "Co 3d": 0.39, "Si 3p": 0.14}}, "ground_state": {"method": "r²SCAN", "program": "our DFT code", "energy_above_hull_meV_per_atom": 93, "magnetic_order": "none"}, "notes_on_the_results": {"notes": ["Within 1.5 eV of the Fermi level the density of states, per eV and atom and averaged over about 0.1 eV, is highest (0.59) at the upper end of that range. Within 1.5 eV of the Fermi level it is lowest (0.25) at +0.20 eV."]}, "run_times": {"this_property": ["Our DFT code, r²SCAN single point with density of states (12 atoms, 243 k-points, 1,734-point k-mesh for the density of states): 35 s on 16 vCPUs (AMD EPYC)."]}}